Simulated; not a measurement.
{"formula": "Sr2IrO5", "space_group": "Pnma", "property": "surface energy and band edges", "of": {"face": "(1 0 1)", "termination": "2 O, with Sr at 0.22 Å beneath it as cut"}, "method": {"name": "r²SCAN on a slab, with HSE06 for the band edges that are marked so", "program": "dft"}, "notes": ["The cut breaks 22.2 Sr–O (2.45 to 2.75 Å) bonds per nm², for the two new faces together.", "The slab is bare and stoichiometric. A learned potential (PET-OMat) chose its cut and starting positions, from which r²SCAN relaxed it, with its middle held.", "The values leave out spin–orbit coupling.", "The remaining notes are on the crystal's structure and ground state.", "With spin–orbit coupling a gap in r²SCAN is usually too narrow, so it needn't be nearer the real one than the gap without.", "The magnetic orders were compared without spin–orbit coupling, which is strong on Ir, and can change which is lowest.", "r²SCAN can choose the wrong magnetic order, or give one to a crystal that really has none."], "caution": "Some of these results are doubtful; see the notes after them.", "structure": {"cell": {"a": 7.161, "b": 5.487, "c": 11.016}, "sites": [["Sr", "4c", 0.0199, 0.25, 0.2136], ["Sr", "4c", 0.3316, 0.25, 0.9184], ["Ir", "4c", 0.3205, 0.25, 0.5614], ["O", "4a", 0, 0, 0], ["O", "4c", 0.2139, 0.25, 0.3971], ["O", "4c", 0.4581, 0.25, 0.7069], ["O", "8d", 0.1623, 0.0014, 0.6127]], "relaxed_in": "r²SCAN", "starting_structure": "a calculated one from the Alexandria database", "slab": {"atoms": 96, "thickness_A": 18.0, "surface_cell": {"a": 5.49, "b": 13.14, "gamma": 90.0}}}, "values": {"surface_energy_J_per_m2": null, "ionisation_energy_eV": null, "electron_affinity_eV": null}, "ground_state": {"method": "r²SCAN", "program": "dft", "energy_above_hull_meV_per_atom": 2, "magnetic_order": "antiferromagnetic"}, "notes_on_the_results": {"notes": ["The slab, or the cell that it's set against, may not have kept the crystal's state of spins and orbitals, since the slab has under a quarter of that cell's gap. So its figures are unreliable, and none is given as a value.", "The remaining notes are on the crystal's structure and ground state.", "The ground state's band edges weren't searched for again with spin–orbit coupling, so its gap with that may be too wide.", "Without a U, the gap in r²SCAN of a compound with moments on an open d shell can be several times too narrow."], "on_the_method": {"known_error": "None applies, since it gives no value."}}, "run_times": {"this_property": ["The learned potential PET-OMat, first guess at the structure, which DFT may not use (32 atoms): 10 s on 4 vCPUs (AMD EPYC).", "The learned potential PET-OMat, screening and relaxations of candidate slabs, 4 runs: from 2.5 min (at most 96 atoms, 1 face) to 8.4 min (at most 96 atoms, 9 faces) on 16 vCPUs (AMD EPYC), summing to 22 min.", "r²SCAN relaxation in a fixed cell, 3 runs (spin-polarised, cell with vacuum): from 5 s (32 atoms, 20 k-points, 4 steps) to 8 s (64 atoms, 10 k-points, 6 steps) on one H100 GPU, summing to 21 s.", "r²SCAN relaxation in a fixed cell, 6 runs (spin-polarised, cell with vacuum): from 75 s (64 atoms, 20 k-points, 6 steps) to 4.9 min (64 atoms, 10 k-points, 7 steps) on 16 vCPUs, summing to 20 min.", "r²SCAN single point, 5 runs (spin-polarised): from 34 s (32 atoms, 9 k-points, cell with vacuum) to 6.4 min (64 atoms, 18 k-points, cell with vacuum) on 4 vCPUs, summing to 12 min.", "r²SCAN single point, 9 runs (spin-polarised, cell with vacuum): from 26 s (64 atoms, 6 k-points) to 5.4 min (96 atoms, 50 k-points) on 16 vCPUs, summing to 21 min.", "r²SCAN single point (32 atoms, 550 k-points, spin-polarised): 10 s on one H100 GPU.", "r²SCAN single point with band energies, 5 runs (spin-polarised): from 18 s (32 atoms, 64 k-points, bands at 1 k-point) to 7.1 min (96 atoms, 50 k-points, bands at 18 k-points, cell with vacuum) on 16 vCPUs, summing to 23 min.", "r²SCAN single point with band energies (32 atoms, 16 k-points, bands at 1 k-point, spin-polarised): 29 s on 4 vCPUs (AMD EPYC).", "HSE06 single point with band energies (32 atoms, 16 k-points, bands at 3 k-points, spin-polarised): 2.6 min on 16 vCPUs (AMD EPYC).", "HSE06 single point, 4 runs (spin-polarised, cell with vacuum): from 77 s (32 atoms, 9 k-points) to 9.7 min (64 atoms, 8 k-points) on 16 vCPUs (AMD EPYC), summing to 20 min.", "Together these used 30 vCPU-hours and 31 s of an H100.", "These runs were for 4 cuts of its faces together."]}}